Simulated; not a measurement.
{"formula": "Li4ScUO6", "space_group": "C2", "property": "Bader charges", "method": {"name": "r²SCAN+U (U = 1 eV on uranium), with Bader's analysis of the density", "program": "our DFT code", "known_error": "In our tests on over 100 crystals, our DFT code's and VASP's mean charges of an element differed by 0.01 e in the median, and by about 0.3 e at most, in perchlorates, where our DFT code's match a calculation with all the electrons."}, "notes": ["Sites are numbered by element in the order of the structure's list, and are given only where an element's atoms differ by 0.05 e or more.", "A Bader charge is not an oxidation state: in a salt it's usually smaller, and in an alloy it also counts how the atoms share the space.", "Our own script averages the atoms' charges, and gives any maximum of the density on a bond between two like atoms of a non-metal or metalloid to those atoms.", "The values leave out spin–orbit coupling.", "The remaining notes are on the crystal's structure and ground state.", "The ground state's moments on uranium are the spins alone, without the orbital moments that spin–orbit coupling brings. The real moments on uranium, and their order, may be quite different, or they may vanish.", "In our tests on UO₂, CeO₂ and CeF₃, the gap in r²SCAN+U was about 1 to 3 eV too narrow (against the measured gaps in Chen and Kaltsoyannis, J. Phys. Chem. C 126, 11426, 2022; Lukens et al., Chemical Science, 2023; and Itoh et al., Journal of Luminescence, 2009).", "With spin–orbit coupling a gap in r²SCAN+U is usually too narrow, so it needn't be nearer the real one than the gap without.", "r²SCAN+U can choose the wrong magnetic order, or give one to a crystal that really has none."], "caution": "The crystal's structure or ground state is in some doubt; see the notes after the results.", "structure": {"cell": {"a": 5.436, "b": 9.568, "c": 5.194, "beta": 108.74}, "sites": [["Li", "2a", 0, 0, 0], ["Li", "2a", 0, 0.2987, 0], ["Li", "2a", 0, 0.6887, 0], ["Li", "2b", 0, 0.1589, 0.5], ["Sc", "2b", 0, 0.8272, 0.5], ["U", "2b", 0, 0.4944, 0.5], ["O", "4c", 0.2274, 0.6642, 0.7406], ["O", "4c", 0.2475, 0.8339, 0.2617], ["O", "4c", 0.2408, 0.9856, 0.7281]], "relaxed_in": "r²SCAN+U (U = 1 eV on uranium)", "starting_structure": "a calculated one from the Open Quantum Materials Database"}, "values": {"mean_charges_e": {"Li": 0.91, "Sc": 2.04, "U": 2.7, "O": -1.39}, "charges_of_unlike_sites_e": {"O1": -1.42, "O2": -1.4, "O3": -1.36}, "mean_basin_volumes_Å3": {"Li": 3.3, "Sc": 8.2, "U": 15.0, "O": 15.3}}, "ground_state": {"method": "r²SCAN+U", "program": "our DFT code", "energy_above_hull_meV_per_atom": 48, "magnetic_order": "ferromagnetic", "kind_of_order_is_decided_in_this_method": false}, "notes_on_the_results": {"notes": ["The remaining notes are on the crystal's structure and ground state.", "The magnetic order is undecided, since the lowest states are too close to rank with confidence."]}, "run_times": {"this_property": ["Our DFT code, r²SCAN+U single point with Bader charges (12 atoms, 288 k-points, spin-polarised): 48 s on 16 vCPUs (Intel Xeon)."]}}